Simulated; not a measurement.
{"formula": "MgMoO4", "space_group": "C2/m", "property": "a calculation that gave no result", "of": {"calculation": "a search for hops in a learned potential", "settings": {"ion": "Mg", "by": "vacancy"}}, "method": {"name": "a search for hops in a learned potential, for the crystal as relaxed in r²SCAN", "program": "UPET 0.3.1, and the DFT code"}, "notes": ["The remaining notes are on the crystal's structure and ground state.", "In a wide-gap oxide of Ti, V, Nb, Ta, Mo or W, the gap in r²SCAN is typically 0 to 15% below the measured edge of absorption, by our tests."], "structure": {"cell": {"a": 10.289, "b": 9.276, "c": 7.042, "beta": 107.12}, "sites": [["Mg", "4g", 0, 0.1793, 0], ["Mg", "4i", 0.201, 0, 0.3579], ["Mo", "4h", 0, 0.2496, 0.5], ["Mo", "4i", 0.2697, 0, 0.905], ["O", "4i", 0.1407, 0, 0.0392], ["O", "4i", 0.1995, 0, 0.6453], ["O", "8j", 0.0417, 0.1527, 0.3037], ["O", "8j", 0.1343, 0.3441, 0.0282], ["O", "8j", 0.1419, 0.3555, 0.6084]], "relaxed_in": "r²SCAN", "starting_structure": "a measured one from the Crystallography Open Database"}, "ground_state": {"method": "r²SCAN", "program": "dft", "energy_above_hull_meV_per_atom": 0, "magnetic_order": "none"}, "notes_on_the_results": {"notes": ["No barrier is given for Mg by vacancies, since the search in the learned potential failed to reach the saddle of a hop that may decide the barrier, and a second search, in PET-OMat, gave no sound path either. So DFT had no sound path to calculate. The search ran in the learned potential PET-MAD, in a supercell of 48 atoms that repeats every 8.7 Å, with the crystal's lattice held. The vacancy and its saddles were then relaxed again in a cell of 288 atoms (15.7 Å), whose energies are given. The potential has no notion of charge. The vacancy is lowest at Mg1. It is 0.23 eV higher at Mg2. Energies are counted from the vacancy's lowest form. The vacancy's lowest hops are one from Mg1 to Mg2, of 3.21 Å, with its saddle at 1.07 eV; one from Mg2 to Mg2, of 5.03 Å, at 1.62 eV (1.99 in the smaller cell); one from Mg1 to Mg1, of 3.33 Å along b, at 1.93 eV; one from Mg1 to Mg1, of 5.31 Å in the ab plane, at 2.14 eV; one from Mg2 to Mg2, of 5.10 Å in the ac plane, at 2.97 eV in the smaller cell. A saddle that is given only for the smaller cell couldn't be followed into the larger. Of 10 candidate hops, 7 were followed to a saddle. As the potential relaxes them, without DFT, the hops that it followed to a saddle cross the crystal in the (2 0 −1) plane at 1.62 eV, which fails a check and may be far off. That figure doesn't count as a value. Halfway along, and roughly relaxed by the potential in the smaller cell, one hop whose saddle wasn't reached lies at 2.33 eV. The search broke down there, so that is no result. Its band had its highest image at 2.47 eV when given up, which is no result either. Every barrier, place, length and energy here, but the perfect crystal's, comes from structures that the learned potential relaxed and DFT didn't. Fixed settings of the search for hops, unless a run says otherwise: BFGS relaxes the defect's forms to 0.015 eV/Å or for 150 steps, whichever comes first. A band starts with 5 to 9 images between its ends, and has springs of 1 eV/Å² and the improved tangent. FIRE moves it to 0.3 eV/Å or for 25 steps, and then, with its top image climbing and looser limits for the others, to 0.04 eV/Å or for 80 steps. A band that passes a resting place is split there. A top image that hasn't settled is then moved on its own, by BFGS. A hop is given up if its ends relax to other places, if over 0.12 eV/Å is left on its top image, or if an atom jumps over 2.2 Å between images. In a larger cell BFGS relaxes each form and saddle to 0.01 eV/Å or for 110 steps, with a saddle kept from moving along its band. Any band still running 120 minutes into the search is stopped, and so is any relaxation at 180 minutes. Within one search, any second potential only recalculates the energies, with no atom moved, and its figures aren't given here."]}, "run_times": {"this_calculation": ["The learned potential PET-MAD, relaxations and nudged elastic bands for a vacancy's hops (47 atoms, at least 7 paths, minima and saddles relaxed again with 287 atoms): 20 min on 16 vCPUs (AMD EPYC).", "The learned potential PET-OMat, relaxations and nudged elastic bands for a vacancy's hops, unfinished (47 atoms): 46 s on 16 vCPUs (Intel Xeon).", "Together these used 5.5 vCPU-hours."]}}